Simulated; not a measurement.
{"step": "Ta(HN(CH3)2)(N(CH3)2)2N* → Ta(N(CH3)2)2N* + HN(CH3)2*", "face": "ε-TaN(10-11)", "about": "Part of a network of reactions for the thermal atomic layer deposition of TaN on itself. The slab was cut from the crystal at rev-vdW-DF2's lattice (a = 5.210, c = 2.913 Å), and is 9.2 Å thick, with its lowest 58% of atoms held and N outermost. In rev-vdW-DF2 it had the lowest surface energy of 12 endings with the film's own formula, of 4 low-index faces that aren't polar, each in its smallest cell. In rev-vdW-DF2's tests of this slab with Cl, CO and an adatom, a finer k-mesh than the energies' moved an energy of adsorption by up to 0.02 eV (0.7%), a wider cell (where the site was the same) by 0.006 eV (0.3%), and more held layers by 0.03 eV (1.1%), where the percentages are of those energies' mean size. Vibrations are taken on a rigid slab, so by the reduced mass the stretch of a bond to one of its N, other than H's, can be a quarter or more too low. The film is taken to be this form of the crystal, though it may grow in another, or be amorphous.", "method": "Plane-wave PAW DFT in our DFT code. rev-vdW-DF2 made the structures and vibrations, from starts that learned potentials proposed, and r²SCAN+rVV10, optB88-vdW and RPBE are single points on those structures. optB88-vdW is close kin to rev-vdW-DF2, so their agreement shows little, and RPBE has no dispersion, so it binds large fragments too weakly. A star marks what is adsorbed. Each fragment is alone in its cell on a clean face, where a film that grows is crowded and rough. Energies are electronic, with no zero-point energy unless they say so. The slab is Ta84N84, with its lowest 98 atoms held, in a cell of 1.96 nm² by 27.5 Å, with a dipole correction. Its k-mesh is 2×2 shifted for structures and 2×2 shifted for energies, which are extrapolated from a Gaussian smearing of 0.2 eV. Each energy had a search for lower electronic states. rev-vdW-DF2's also tested for a magnet, and the other methods have spin only where it found one. Wavenumbers are with the slab held still, so by the reduced mass the stretch of a bond to one of its atoms is too low, by up to about half where that atom is much the lighter. Reactants and products are each at their lowest found, and apart, from runs that aren't among those timed here. Atoms count as bonded within 1.22 times the sum of their covalent radii plus 0.1 Å, and hollows of different stacking aren't told apart.", "search": "The learned potential PET-MAD began 18 scans and 40 guesses with the bonds half made, and refined the lowest, which it also tried at 24 other places. Another learned potential climbed from 32 copies of the lowest tops. DFT tried 4 of the lowest paths, and a lower one may exist. Moves between sites and conformers are taken to be faster than the step. One calculator jumped between all these structures, which is the likely cause of any warning on its trajectory's energy.", "known_errors": ["Against 15 barriers of small molecules on Ru, Rh, Ir and NiAl, derived from measurements (three are those of functionals that match molecular beams, one of them RPBE), the mean absolute error was 0.41 eV (46% of the mean size) in rev-vdW-DF2, 0.50 (55%) in r²SCAN+rVV10, 0.35 (39%) in optB88-vdW and 0.16 (18%) in RPBE. On average rev-vdW-DF2 put the 7 from the gas 0.56 eV (77%) too low, the 5 splittings on the surface 0.29 eV (31%) too low and the 3 recombinations 0.28 eV (22%) too high. In rev-vdW-DF2, 29 differences between them of over 0.2 eV (0.87 on average) were 58% off, and 86% had the right sign. So rev-vdW-DF2 missed our pass mark (0.2 eV and 25%, with differences under 50% off and 85% right in sign). RPBE met it. Trends between faces are barely tested. No measured case had a halogen, a precursor or a large ligand, or was on Mo or a silicide.", "In all 26 whole reactions that were checked against tabulated enthalpies (of metal halides, carbonyls and RuO₄), all four methods put the way from the gaseous precursor to the film too far uphill, by a mean 1.6 to 1.9 eV a molecule (47% to 57% of the mean size). Their spread doesn't show this error, and how it's shared among the steps is unknown.", "A random 162 steps were searched again on PET-MAD alone, about three times as hard and from another seed. In rev-vdW-DF2 its top was over 0.1 eV lower (about 14% of a typical barrier) in 24, and that much higher in 11. Only 10 of the lower ones were converged saddles that lead to the products, and those were at most 0.5 eV lower.", "As a test of the program alone, VASP made r²SCAN+rVV10 single points on the same structures for 1099 steps of smaller fragments without spin. Its barriers differed from our DFT code's by a mean 0.004 eV (0.6% of their mean size), and by at most 0.03."], "outcome": "The top is a saddle that was converged on DFT's forces, with a negative curvature along its mode. DFT relaxations from its two sides gave the structures before and after it. Those could stop at 0.05 eV/Å, so either may be a shelf and no true minimum.", "top_above_the_reactants_eV": {"rev-vdW-DF2": 0.8, "r²SCAN+rVV10": 0.86, "optB88-vdW": 0.78, "RPBE": 0.41, "range": "0.45 eV, 63% of their mean size (0.08 eV without RPBE)"}, "reaction_energy_eV": {"rev-vdW-DF2": -1.22, "r²SCAN+rVV10": -1.36, "optB88-vdW": -1.26, "RPBE": -1.32, "range": "0.14 eV, 11% of their mean size (0.14 eV without RPBE)", "signs": "agree"}, "rates": {"about": "By transition-state theory, at kT/h over the highest in free energy of the top and the two sides, with no tunnelling, diffusion or count of equivalent paths. Where two fragments meet, a constant is per site, and is to be multiplied by both coverages. The adsorbate's atoms vibrate harmonically on a rigid slab, with imaginary modes and those under 50 cm⁻¹ raised to that, which understates the entropy of what is loosely bound.", "°C": [200, 300, 400], "forward": {"rev-vdW-DF2_zero_point_change_to_the_top_eV": -0.06, "rev-vdW-DF2_prefactor_over_the_top_at_300_°C_per_s": "1.9e+14", "log10_rate_constant_per_s": {"rev-vdW-DF2": [6.3, 7.8, 8.8], "r²SCAN+rVV10": [5.7, 7.3, 8.4], "optB88-vdW": [6.5, 8.0, 9.0], "RPBE": [10.5, 11.2, 11.7], "range": [4.8, 3.9, 3.3], "range_without_RPBE": [0.8, 0.7, 0.6]}}, "backward": {"rev-vdW-DF2_zero_point_change_to_the_top_eV": -0.07, "rev-vdW-DF2_prefactor_over_the_top_at_300_°C_per_s": "7.7e+13", "log10_rate_constant_per_s": {"rev-vdW-DF2": [-7.0, -3.3, -0.7], "r²SCAN+rVV10": [-9.1, -5.0, -2.2], "optB88-vdW": [-7.2, -3.4, -0.8], "RPBE": [-3.9, -0.7, 1.5], "range": [5.2, 4.3, 3.7], "range_without_RPBE": [2.1, 1.7, 1.5]}}}, "in_rev-vdW-DF2": {"apart": {"Ta(HN(CH3)2)(N(CH3)2)2N*": "Ta to 1 N and 2 Ta; N to 1 Ta; N to 2 Ta", "Ta(N(CH3)2)2N*": "Ta to 1 N and 4 Ta; N to 1 Ta; N to 2 Ta", "HN(CH3)2*": "N to 1 Ta"}, "along_the_path": {"before": {"eV_against_the_top_on_the_structures_mesh": -0.71, "parting_Ta1–N6_Å": 2.38, "bonded": "Ta to 1 N and 2 Ta; N to 1 Ta; N to 2 Ta"}, "top": {"eV_against_the_top_on_the_structures_mesh": 0.0, "parting_Ta1–N6_Å": 4.09, "bonded": "Ta to 1 N and 2 Ta; N to 1 Ta; N to 2 Ta"}, "after": {"eV_against_the_top_on_the_structures_mesh": -1.1, "parting_Ta1–N6_Å": 4.27, "bonded": "Ta to 1 N and 2 Ta; N to 1 Ta (×2); N to 2 Ta"}}, "at_the_top": {"bonds_to_the_slab_Å": {"Ta1–N(s)": [1.95], "Ta1–Ta(s)": [2.91, 3.04], "N25–Ta(s)": [2.3], "N30–Ta(s)": [2.06, 2.23]}, "own_bonds_Å": {"C2–N6": 1.46, "N6–C8": 1.46, "Ta1–N16": 1.99, "C12–N16": 1.46, "N16–C17": 1.46, "Ta1–N25": 2.14, "C21–N25": 1.48, "N25–C26": 1.49, "Ta1–N30": 1.87}, "bader_charge_e": -0.29, "bader_charges_e": {"Ta1": 2.24, "C2": 0.35, "N6": -0.99, "C8": 0.34, "C12": 0.34, "N16": -1.17, "C17": 0.33, "C21": 0.3, "N25": -1.21, "C26": 0.27, "N30": -1.46}, "work_function_eV": {"clean": 4.27, "with_it": 3.44}, "d_band_centre_of_the_bonded_atoms_when_clean_eV": 0.88, "largest_move_of_a_slab_atom_Å": 0.18, "wavenumbers_cm-1": "81i 34 48 52 52 59 66 72 82 93 123 138 146 173 184 192 210 223 226 235 243 268 276 280 287 290 327 383 400 414 490 540 792 842 885 924 944 1000 1017 1040 1062 1064 1070 1094 1116 1127 1129 1135 1142 1202 1216 1241 1384 1385 1393 1396 1407 1411 1416 1417 1419 1425 1428 1429 1435 1438 1441 1446 1459 1459 1463 2832 2840 2870 2881 2883 2886 2891 2924 2932 2940 2947 2959 2961 2977 2989 2999 3009 3014 3356", "structure_Å": "Ta1 0.00 0.00 1.57; C2 -4.21 -1.07 3.46; H3 -5.22 -0.99 3.92; H4 -4.09 -2.09 3.07; H5 -3.47 -0.91 4.26; N6 -4.01 -0.11 2.39; H7 -4.57 -0.39 1.58; C8 -4.31 1.26 2.79; H9 -3.57 1.60 3.53; H10 -4.24 1.95 1.92; H11 -5.32 1.38 3.23; C12 2.01 0.97 3.63; H13 2.44 0.00 3.34; H14 1.92 0.99 4.73; H15 2.73 1.76 3.32; N16 0.71 1.18 3.00; C17 0.15 2.49 3.33; H18 0.83 3.30 3.03; H19 -0.81 2.64 2.81; H20 -0.02 2.58 4.42; C21 -1.11 -2.87 2.17; H22 -1.22 -2.79 3.27; H23 -1.05 -3.93 1.88; H24 -2.01 -2.44 1.71; N25 0.10 -2.13 1.74; C26 1.25 -2.57 2.57; H27 1.40 -3.66 2.46; H28 2.18 -2.09 2.22; H29 1.08 -2.33 3.63; N30 -1.37 0.86 0.64; Ta(s) -0.20 0.67 -1.25; Ta(s) 0.71 -2.13 -0.48; N(s) 1.33 -0.14 0.14; Ta(s) -2.92 1.65 -0.47"}}, "notes": ["Whatever has over nine atoms other than H is in a wider cell than the rest. Each energy is taken against its own cell's clean slab."], "run_times": ["a search for a fragment's poses with the learned potential PET-MAD (198 atoms): 1,676 s on 16 vCPUs (AMD EPYC).", "a search for a step's saddles with the learned potential PET-MAD (198 atoms): 2,137 s on 16 vCPUs (Intel Xeon).", "rev-vdW-DF2 search for a saddle and its ends in our DFT code, with the learned potential PET-MAD choosing the steps, 2 runs (198 atoms): 4,887 to 8,580 s each on 16 vCPUs (AMD EPYC, Intel Xeon).", "rev-vdW-DF2 relaxation of a slab in our DFT code (168 atoms): 202 s on 16 vCPUs (Intel Xeon).", "a run of our DFT code that needed more memory, 2 runs (168 to 198 atoms): 312 to 1,315 s each on 16 vCPUs (AMD EPYC, Intel Xeon).", "rev-vdW-DF2 single point on a slab in our DFT code, with a search for lower electronic states, 2 runs (168 to 198 atoms): 890 to 2,342 s each on 32 vCPUs (AMD EPYC, Intel Xeon).", "r²SCAN+rVV10 single point on a slab in our DFT code, with a search for lower electronic states, 2 runs (168 to 198 atoms): 600 to 1,000 s each on 16 vCPUs (AMD EPYC, Intel Xeon).", "optB88-vdW single point on a slab in our DFT code, with a search for lower electronic states, 2 runs (168 to 198 atoms): 409 to 496 s each on 16 vCPUs (Intel Xeon).", "RPBE single point on a slab in our DFT code, with a search for lower electronic states, 2 runs (168 to 198 atoms): 162 to 431 s each on 16 vCPUs (AMD EPYC, Intel Xeon).", "rev-vdW-DF2 single point on a slab in our DFT code, with a search for lower electronic states (168 atoms): 192 s on 16 vCPUs (AMD EPYC).", "searches for saddles and their ends with a learned potential, and not DFT (198 atoms): 48 s on one shared H100.", "rev-vdW-DF2 force constants of an adsorbate by finite differences in our DFT code, 5 runs (198 atoms): 3,692 to 6,091 s each on 16 vCPUs (AMD EPYC, Intel Xeon)."]}